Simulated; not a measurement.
{"property": "local vibrational modes of a defect", "host": "bulk 2H-WS₂", "formula": "WS2", "defect": "N on a site of S paired with N on a site of S", "symbol": "N_S–N_S", "charge": "0", "space_group_of_the_host": "P6_3/mmc", "series": ["Local modes of N on a site of S paired with another defect, in bulk 2H-WS₂", "Local modes of N_S–N_S in bulk 2H-WS₂, by charge", "Local modes of N_S–N_S(0) across hosts"], "method": "Every value is calculated by DFT, and not measured, in the plane-wave PAW program VASP 6.6.1, and is in the meta-GGA r²SCAN unless it's under another method's name. The cell has 72 sites, on the measured lattice (Schutte et al., Journal of Solid State Chemistry, 1987, doi:10.1016/0022-4596(87)90057-0), with one mean-value k-point, a cutoff of 500 eV and the PAW files N_GW_new, S_GW and W_sv_GW. Each run began with a rough one in PBEsol. The form and spin that it starts from were the lowest at this charge in HSE06, in a search of many sites, shapes and spins in our DFT code, on an earlier build, in which this charge is stable for some Fermi levels. That leaves out states whose carrier spreads into the host's bands. Such a search misses a lower form in about 4% of cases. r²SCAN relaxed that start, and moved each light atom (N#2 and N#1) by ±0.02 Å along three axes. The other force constants began as the perfect supercell's in r²SCAN, with guessed springs for new bonds. Those that a local mode needs were then calculated, by further moves along it, until at least 95% of it lay along calculated moves. That analysis is by our own code. To compare methods, the screened hybrid HSE06 and the GGAs PBEsol and RPBE were each set to relax the defect in that cell, and to move it there along the highest of those modes, up to three (only the highest of a degenerate set), allowing for a small change in their shape. All keep that one lattice. Each method's own would change its values. There is no dispersion term, spin–orbit coupling, temperature or zero-point expansion of the lattice.", "lab_check": "For modes of heavier atoms, r²SCAN passed a check against 45 measured lines in semiconductors, with none in an oxide. It found no mode for one. Its harmonic values of the rest were 2.0% off on average and 9% at worst, and its changes between defects in one host were 8% off, with the right sign in 269 of the 270 that were over 3%. HSE06 was about 2% off, and PBEsol and RPBE 3 to 4% too low. Over both H and heavier atoms, 45 isotope shifts were 4.6% off. Most of the measured lines were read in abstracts, reviews and tables, and no mode in a gap of the host's bands was among them.", "known_error": "In 95 defects in oxides, nitrides and other crystals with wide gaps, a cell of about twice this size changed local modes by 0.5% on average and 2.6% at most, but for one that relaxed otherwise. A 2×2×2 k-mesh changed those of about 120 defects by 0.2% on average and 3% at most. Harder PAW files at 950 eV changed 115 defects' modes by 0.5% on average and 7% at most. Moving every atom changed three defects' by at most 0.2%. A mode near a band's edge can count as local in one cell and not in another, and one can be missed if it's weakly localised, above all in a gap, or if it lies mostly on a displaced neighbour. Under 1,000 cm⁻¹ HSE06's values, which come from its forces, are now and then rough. ", "definitions": "A local mode here lies outside the perfect crystal's phonon bands (over 1% above their top, or in a gap and 2.5% clear of them), and has at least 30% of its kinetic energy on the light atoms and their neighbours. The defect's other atoms may have modes of their own, which are given apart, and only where they were calculated and lie over 2% above the bands. The point group is that of the atoms within about 3 Å of the defect, to 0.05 Å. Modes that it makes degenerate are given as one, at their mean, since the cell's shape and its k-points can split them, and can lower the point group too. Wavenumbers are harmonic unless they're called anharmonic, and are for each element's commonest isotope. Whether a mode shows in infrared absorption or Raman scattering isn't calculated. A light atom's force constants and own wavenumbers are with every other atom held, along its three principal axes, and aren't lines of a spectrum. Its quartiles are those of the wavenumbers among which its kinetic energy along that axis is shared once all atoms move. Inside the host's bands these are rough, since they rest mostly on the perfect crystal's force constants, and are no sharp lines. A small v is a vacancy.", "structure_in_r²SCAN": {"shape": "One N lies 0.54 Å from a 3-fold site of S, with 3 W at 2.00 to 2.02 Å. One N lies 0.54 Å from a 3-fold site of S, with 3 W at 2.01 to 2.02 Å. Those two atoms are 3.07 Å apart.", "point_group": "Cs", "atoms_Å": {"N#1": "0.000 0.000 0.000", "N#2": "3.069 0.000 0.000", "W#3": "1.533 -0.799 -1.014", "W#4": "4.594 -0.846 -0.993", "W#5": "-1.527 -0.847 -0.995", "W#6": "-0.048 1.744 -1.015", "W#7": "3.115 1.745 -1.016"}, "largest_force_left_eV/Å": 0.01}, "electrons_in_r²SCAN": {"net_spin_μB": 0, "least_gap_within_one_spin_at_the_k_point_eV": 0.72, "energies_of_other_net_spins_above_it_unrelaxed_eV": {"2 μB": 0.68}}, "top_of_the_host's_phonon_bands_in_r²SCAN": "449 cm⁻¹, from the force constants of a perfect cell of 120 sites. Those lack the long-range field of the longest longitudinal optical waves, which may lie higher, or in a gap. Without that field a gap among the optical bands can also close, and a mode in it then isn't listed.", "local_modes": [{"r²SCAN_wavenumber_cm⁻¹": 629, "degeneracy": 1, "lies": "40% above the host's phonon bands", "motion": "It's shared by N#1 and N#2.", "shares_of_its_kinetic_energy": {"N#2": 0.47, "N#1": 0.45}, "moves_for_a_longest_of_1": {"N#1": "0.29 -0.18 0.93", "N#2": "-0.29 -0.16 0.94"}, "changes_of_bonds_with_those_moves": {"N#2–W#3": 0.21, "N#2–W#4": 0.66, "N#2–W#7": 0.65, "N#1–W#3": 0.2, "N#1–W#5": 0.63, "N#1–W#6": 0.66}, "direction_of_N#2's_move": "19° from the c axis", "isotopes_in_r²SCAN": [{"change": "¹⁵N in place of ¹⁴N at N#2 and N#1", "wavenumber_cm⁻¹": 609, "shift_cm⁻¹": -19.5}], "by_method_cm⁻¹": {"r²SCAN": 629, "HSE06": 641, "PBEsol": 616, "RPBE": 608}, "methods'_range_as_%_of_their_mean": 5.3}, {"r²SCAN_wavenumber_cm⁻¹": 613, "degeneracy": 1, "lies": "37% above the host's phonon bands", "motion": "It's shared by N#1 and N#2.", "shares_of_its_kinetic_energy": {"N#1": 0.52, "N#2": 0.45}, "moves_for_a_longest_of_1": {"N#1": "-0.93 0.16 0.32", "N#2": "0.89 0.06 0.24"}, "changes_of_bonds_with_those_moves": {"N#2–W#3": 0.85, "N#2–W#4": -0.55, "N#1–W#3": 0.97, "N#1–W#5": -0.49}, "direction_of_N#1's_move": "71° from the c axis", "isotopes_in_r²SCAN": [{"change": "¹⁵N in place of ¹⁴N at N#2 and N#1", "wavenumber_cm⁻¹": 593, "shift_cm⁻¹": -19.9}], "by_method_cm⁻¹": {"r²SCAN": 613, "HSE06": 623, "PBEsol": 608, "RPBE": 598}, "methods'_range_as_%_of_their_mean": 4.1}, {"r²SCAN_wavenumber_cm⁻¹": 609, "degeneracy": 1, "lies": "36% above the host's phonon bands", "motion": "It's shared by N#1 and N#2.", "shares_of_its_kinetic_energy": {"N#1": 0.47, "N#2": 0.45}, "moves_for_a_longest_of_1": {"N#1": "0.38 -0.56 0.74", "N#2": "0.39 0.51 -0.74"}, "changes_of_bonds_with_those_moves": {"N#2–W#3": 0.12, "N#2–W#4": -0.47, "N#2–W#7": -0.86, "N#1–W#3": -0.14, "N#1–W#5": 0.45, "N#1–W#6": 0.9}, "direction_of_N#1's_move": "42° from the c axis", "isotopes_in_r²SCAN": [{"change": "¹⁵N in place of ¹⁴N at N#2 and N#1", "wavenumber_cm⁻¹": 590, "shift_cm⁻¹": -18.9}], "by_method_cm⁻¹": {"r²SCAN": 609, "HSE06": 620, "PBEsol": 598, "RPBE": 589}, "methods'_range_as_%_of_their_mean": 5.2}, {"r²SCAN_wavenumber_cm⁻¹": 593, "degeneracy": 1, "lies": "32% above the host's phonon bands", "motion": "It's shared by N#1 and N#2.", "shares_of_its_kinetic_energy": {"N#2": 0.5, "N#1": 0.44, "W#3": 0.02}, "moves_for_a_longest_of_1": {"N#1": "0.35 -0.62 -0.61", "N#2": "0.49 0.60 0.63", "W#3": "-0.06 0.00 0.00"}, "changes_of_bonds_with_those_moves": {"N#2–W#3": 0.98, "N#2–W#4": 0.21, "N#2–W#7": -0.21, "N#1–W#3": -0.87, "N#1–W#5": -0.32, "N#1–W#6": 0.24}, "direction_of_N#2's_move": "51° from the c axis", "isotopes_in_r²SCAN": [{"change": "¹⁵N in place of ¹⁴N at N#2 and N#1", "wavenumber_cm⁻¹": 574, "shift_cm⁻¹": -18.9}]}, {"r²SCAN_wavenumber_cm⁻¹": 573, "degeneracy": 1, "lies": "28% above the host's phonon bands", "motion": "It's shared by N#1 and N#2.", "shares_of_its_kinetic_energy": {"N#2": 0.63, "N#1": 0.31}, "moves_for_a_longest_of_1": {"N#1": "0.01 -0.70 -0.09", "N#2": "0.27 -0.96 -0.09"}, "changes_of_bonds_with_those_moves": {"N#2–W#3": -0.23, "N#2–W#4": -0.68, "N#2–W#7": 0.81, "N#1–W#3": -0.35, "N#1–W#5": -0.35, "N#1–W#6": 0.57}, "direction_of_N#2's_move": "85° from the c axis", "isotopes_in_r²SCAN": [{"change": "¹⁵N in place of ¹⁴N at N#2 and N#1", "wavenumber_cm⁻¹": 555, "shift_cm⁻¹": -18.3}]}, {"r²SCAN_wavenumber_cm⁻¹": 568, "degeneracy": 1, "lies": "27% above the host's phonon bands", "motion": "It's shared by N#1 and N#2.", "shares_of_its_kinetic_energy": {"N#1": 0.63, "N#2": 0.33}, "moves_for_a_longest_of_1": {"N#1": "0.74 0.67 0.02", "N#2": "0.66 -0.31 0.03"}, "changes_of_bonds_with_those_moves": {"N#2–W#3": 0.42, "N#2–W#4": -0.64, "N#2–W#7": 0.28, "N#1–W#3": -0.31, "N#1–W#5": 0.89, "N#1–W#6": -0.58}, "direction_of_N#1's_move": "89° from the c axis", "isotopes_in_r²SCAN": [{"change": "¹⁵N in place of ¹⁴N at N#2 and N#1", "wavenumber_cm⁻¹": 550, "shift_cm⁻¹": -18.4}]}, {"r²SCAN_wavenumber_cm⁻¹": 206, "degeneracy": 1, "lies": "in the gap between the host's phonon bands, from 190 to 299 cm⁻¹", "motion": "It's mostly a motion of other atoms, with under a tenth of its kinetic energy on N#2 and N#1.", "shares_of_its_kinetic_energy": {"W#3": 0.32, "W#4": 0.16, "W#5": 0.15, "W#7": 0.1, "W#6": 0.1}, "moves_for_a_longest_of_1": {"N#1": "0.09 -0.02 -0.58", "N#2": "0.09 0.03 0.58", "W#3": "1.00 -0.01 0.00", "W#4": "-0.64 0.29 0.00", "W#5": "-0.64 -0.25 0.00", "W#6": "0.00 0.56 -0.01", "W#7": "0.06 -0.57 0.01"}, "changes_of_bonds_with_those_moves": {"N#2–W#3": -0.39, "N#2–W#4": -0.38, "N#2–W#7": -0.23, "N#1–W#3": 0.4, "N#1–W#5": 0.36, "N#1–W#6": 0.22}}, {"r²SCAN_wavenumber_cm⁻¹": 194, "degeneracy": 1, "lies": "in the gap between the host's phonon bands, from 190 to 299 cm⁻¹", "motion": "It's mostly a motion of other atoms, with under a tenth of its kinetic energy on N#2 and N#1.", "shares_of_its_kinetic_energy": {"W#3": 0.2, "W#6": 0.18, "W#7": 0.18, "W#5": 0.11, "W#4": 0.11}, "moves_for_a_longest_of_1": {"N#1": "-0.06 -0.09 -0.55", "N#2": "0.08 -0.09 -0.54", "W#3": "0.02 -1.00 -0.05", "W#4": "0.37 -0.63 -0.02", "W#5": "-0.38 -0.63 -0.02", "W#6": "0.02 0.96 0.04", "W#7": "-0.02 0.96 0.04"}, "changes_of_bonds_with_those_moves": {"N#2–W#3": 0.16, "N#2–W#4": 0.19, "N#2–W#7": 0.61, "N#1–W#3": 0.17, "N#1–W#5": 0.21, "N#1–W#6": 0.61}}], "light_atoms_in_r²SCAN": [{"atom": "N#2", "neighbours_Å": {"W#3": 2.007, "W#4": 2.007, "W#7": 2.02}, "principal_axes": [{"axis": "0.55 0.37 -0.75", "force_constant_eV/Å²": 18.5, "own_wavenumber_cm⁻¹": 599, "quartiles_cm⁻¹": [610, 610, 630]}, {"axis": "0.75 0.18 0.64", "force_constant_eV/Å²": 17.6, "own_wavenumber_cm⁻¹": 585, "quartiles_cm⁻¹": [590, 590, 610]}, {"axis": "-0.37 0.91 0.18", "force_constant_eV/Å²": 16.5, "own_wavenumber_cm⁻¹": 566, "quartiles_cm⁻¹": [570, 570, 570]}]}, {"atom": "N#1", "neighbours_Å": {"W#3": 2.005, "W#5": 2.01, "W#6": 2.019}, "principal_axes": [{"axis": "0.57 -0.43 0.70", "force_constant_eV/Å²": 18.5, "own_wavenumber_cm⁻¹": 599, "quartiles_cm⁻¹": [610, 610, 630]}, {"axis": "0.69 -0.21 -0.69", "force_constant_eV/Å²": 17.7, "own_wavenumber_cm⁻¹": 587, "quartiles_cm⁻¹": [590, 610, 610]}, {"axis": "-0.44 -0.88 -0.18", "force_constant_eV/Å²": 16.4, "own_wavenumber_cm⁻¹": 564, "quartiles_cm⁻¹": [570, 570, 570]}]}], "bonds_by_method_Å": {"mean from N#2 to W#3, W#4 and W#7": {"r²SCAN": 2.011, "HSE06": 2.003, "PBEsol": 2.01, "RPBE": 2.024}, "mean from N#1 to W#3, W#5 and W#6": {"r²SCAN": 2.011, "HSE06": 2.003, "PBEsol": 2.01, "RPBE": 2.024}}, "host_crystal": {"primitive_cell_Å": ["3.1530 0.0000 0.0000", "-1.5765 2.7306 0.0000", "0.0000 0.0000 12.3230"], "supercell_matrices": {"72 sites": [[-2, 2, 0], [-4, -2, 0], [1, 0, 1]]}}, "run_times": ["r²SCAN relaxation, force constants and local modes, in VASP, in the small cell (72 atoms): 8,674 s on 16 vCPUs (AMD EPYC).", "HSE06 relaxation and displacements, in VASP, in the small cell (72 atoms): 4,670 s on 32 vCPUs (AMD EPYC).", "PBEsol relaxation and displacements, in VASP, in the small cell (72 atoms): 905 s on 16 vCPUs (AMD EPYC).", "RPBE relaxation and displacements, in VASP, in the small cell (72 atoms): 906 s on 16 vCPUs (AMD EPYC).", "r²SCAN single point at another spin, in VASP, in the small cell (72 atoms): 188 s on 16 vCPUs (AMD EPYC)."]}